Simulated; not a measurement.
{"formula": "Zn5In2S8", "space_group": "I-4m2", "property": "spin–orbit splittings at the band edges", "method": {"name": "r²SCAN with spin–orbit coupling", "program": "dft", "known_error": "In our tests on 11 semiconductors with no atom heavier than tellurium, r²SCAN's split-off energies were typically 5% under the measured ones (in Carrier and Wei, arXiv:cond-mat/0403409), while its gaps are usually too narrow, and its spin splittings have had only one test against measurement (Sakano et al., arXiv:1205.3005)."}, "notes": ["The bands, and so the gap, were made self-consistent with spin–orbit coupling, with no atom moved.", "The remaining notes are on the crystal's structure and ground state.", "The gap in r²SCAN is typically 20 to 30% too narrow, by our tests."], "values": {"r²SCAN_gap_without_the_coupling_eV": 2.01, "r²SCAN_gap_with_the_coupling_eV": 2.0, "valence_top_at": "Γ", "conduction_bottom_at": "Γ", "valence_split_off_energy_eV": 0.052, "valence_spin_splitting_meV": 0, "valence_spin_splitting_coefficient_α_eV_Å": "under 0.05", "conduction_spin_splitting_meV": 0, "conduction_spin_splitting_coefficient_α_eV_Å": "under 0.05"}, "measured": ["Measured on Zn5In2S8 (hexagonal): band gap 2.84 eV."], "structure": {"cell": {"a": 7.689, "c": 10.97}, "sites": [["Zn", "2a", 0, 0, 0], ["Zn", "8h", 0.2386, 0.7386, 0.25], ["In", "4f", 0, 0.5, 0.0112], ["S", "8i", 0.2282, 0, 0.6255], ["S", "8i", 0.2428, 0, 0.1299]], "relaxed_in": "r²SCAN", "starting_structure": "a calculated one, made by putting other elements into a structure from the Materials Project or the Crystallography Open Database and relaxing it with the learned potential PET-OMat"}, "ground_state": {"method": "r²SCAN", "program": "dft", "energy_above_hull_meV_per_atom": 27, "magnetic_order": "none"}, "notes_on_the_results": {"notes": ["Without the coupling, the valence edge at Γ has three levels within 62 meV. With it, the second pair of levels there lies 51 meV lower than the first, and the third 93 meV lower. That fits one threefold level which the crystal field has split, with a split-off energy of 52 meV, though the levels' orbitals weren't examined.", "Without the coupling, the conduction edge isn't a threefold level that lies clear of the other bands, so it gets no split-off energy.", "Spins at the valence edge: the band's two branches lie within 1 meV of each other. Near Γ they have no splitting that is linear in k, or one with a coefficient under 0.05 eV Å. The fit gives about 0.024, which is too small to be resolved here.", "Spins at the conduction edge: the band's two branches lie within 1 meV of each other. Near Γ they have no splitting that is linear in k, or one with a coefficient under 0.05 eV Å."]}, "run_times": {"this_property": ["r²SCAN+SOC single point with band energies (15 atoms, 3×3×3 k-mesh, with a search for the band edges over many further k-points): 45 s on 16 vCPUs (AMD EPYC)."]}}